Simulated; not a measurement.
{"formula": "La2GeAs", "space_group": "Cmcm", "property": "relaxed structure and formation energy", "method": {"name": "r²SCAN+rVV10", "program": "dft"}, "notes": ["A learned potential took the relaxation's first steps, and DFT finished it. No distortion of lower symmetry was looked for, except any that an order of spins or orbitals brings, so the crystal may be unstable against one.", "The hull is built from a list of measured and predicted phases of these elements, in the same method. Most of those were relaxed by a learned potential and then loosely by DFT, which in a few left the potential's cell as it was.", "The states at the Fermi level are averaged over about 0.1 eV.", "A label such as La1 counts that element's sites, in the structure's order.", "Our list of phases has no other structure of this formula, so none was compared."], "values": {"formation_energy_eV_per_atom": -1.376, "energy_above_hull_meV_per_atom": 22, "cohesive_energy_eV_per_atom": 5.27, "band_gap_eV": 0.0, "states_at_fermi_level_per_eV_per_atom": 0.41, "unenhanced_sommerfeld_coefficient_mJ_per_K2_per_mol_of_atoms": 0.97, "density_g_per_cm3": 6.21, "volume_Å3_per_atom": 28.45, "magnetic_order": "none", "dimensions_of_bonding": 3, "is_polar": false, "nearest_neighbours_Å": {"Ge–Ge": 2.75, "La–As": 2.95}, "neighbours": {"La1": "1 As at 2.95 Å, 6 Ge (4 at 3.15 and 2 at 3.33 Å) and 2 La at 3.79 Å", "La2": "5 As (1 at 3.02 and 4 at 3.07 Å) and 1 Ge at 3.63 Å [LaAs₅ square pyramid]", "Ge": "2 Ge at 2.75 Å (100° apart) and 7 La (4 at 3.15, 2 at 3.33 and 1 at 3.63 Å)", "As": "6 La (1 at 2.95, 1 at 3.02 and 4 at 3.07 Å) [AsLa₆ octahedron, angles 86 to 94°]"}, "lowest_mixture_of_other_formulas": [{"formula": "LaAs", "space_group": "Fm-3m", "share_of_atoms": 0.5, "formation_energy_eV_per_atom": -1.834, "structure_is_from": "the Materials Project"}, {"formula": "LaGe", "space_group": "Cmcm", "share_of_atoms": 0.5, "formation_energy_eV_per_atom": -0.961, "structure_is_from": "the Materials Project"}], "energy_above_that_mixture_meV_per_atom": 22}, "structure": {"cell": {"a": 4.479, "b": 24.125, "c": 4.212}, "sites": [["La", "4c", 0, 0.0654, 0.25], ["La", "4c", 0, 0.3128, 0.25], ["Ge", "4c", 0, 0.4634, 0.25], ["As", "4c", 0, 0.1877, 0.25]], "relaxed_in": "r²SCAN+rVV10", "before_relaxation": {"source": "a calculated one from the Alexandria database", "space_group": "Cmcm", "cell": {"a": 4.492, "b": 24.238, "c": 4.23}, "sites": [["La", "4c", 0, 0.0655, 0.25], ["La", "4c", 0, 0.3125, 0.25], ["Ge", "4c", 0, 0.4633, 0.25], ["As", "4c", 0, 0.1877, 0.25]]}}, "notes_on_the_results": {"notes": ["Through its 1 As, La1 shares corners with 5 La (La–As–La 90 to 180°). Through its 5 As, La2 shares edges with 8 La, and corners with 9 La (La–As–La 90 to 180°). That count leaves out Ge.", "The formation energy is relative to double hcp La, diamond Ge and grey As.", "The relaxed crystal is itself among the listed phases, one from Alexandria.", "No lower state came from starting with parallel or opposed spins."], "on_the_method": {"known_error": "On compounds with a large volume per atom in our tests, it missed measured formation enthalpies by 0.06 eV per atom and volumes by 1.7% on average. Its competing phases and elements may have used any of our builds. Put on one zero, their energies agreed within 0.13 meV per atom in nine of ten, but about one magnetic run in fifty ended in another state."}}, "run_times": {"relaxation_and_ground_state": ["The learned potential PET-MAD, first guess at the structure, which DFT may not use (8 atoms): 18 s on 4 vCPUs (Intel Xeon).", "r²SCAN+rVV10 single point, 9 runs (8 atoms): from 14 s (144 k-points, light settings) to 35 s (384 k-points) on 4 vCPUs (AMD EPYC), summing to 3.2 min.", "r²SCAN+rVV10 single point, 4 runs (16 atoms, spin-polarised, light settings): from 12 s (72 k-points) to 19 s (135 k-points) on 16 vCPUs (AMD EPYC), summing to 64 s.", "r²SCAN+rVV10 relaxation (8 atoms, 243 k-points, 5 steps): 12 s on 16 vCPUs (AMD EPYC).", "r²SCAN+rVV10 single point with band energies (8 atoms, 196 k-points, bands at 177 k-points): 13 s on 16 vCPUs (AMD EPYC).", "Together these used 38 vCPU-minutes."]}}